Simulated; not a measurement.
{"formula": "AcReH9", "space_group": "P6_3/mmc", "property": "band gap", "method": {"name": "HSE06, without phonons or spin–orbit coupling, but for the values that name the coupling", "program": "dft", "known_error": "In our tests HSE06 closed several narrow gaps, of up to 0.3 eV, and an optical one of 0.75 eV. A zero can also be false where the real crystal has a lower symmetry."}, "values": {"band_gap_eV": 0.0, "band_gap_with_spin_orbit_eV": 0.0}, "structure": {"cell": {"a": 5.053, "c": 9.038}, "sites": [["Ac", "2a", 0, 0, 0], ["Re", "2c", "1/3", "2/3", 0.25], ["H", "6h", 0.1373, 0.2746, 0.25], ["H", "12k", 0.4725, 0.945, 0.116]], "relaxed_in": "r²SCAN", "starting_structure": "a guess, made by putting other elements into another crystal's structure, and relaxing or resizing it with learned potentials"}, "ground_state": {"method": "r²SCAN", "program": "dft", "energy_above_hull_meV_per_atom": 0, "band_gap_eV": 0.0, "band_gap_with_spin_orbit_eV": 0.0, "magnetic_order": "none"}, "notes_on_the_results": {"notes": ["When HSE06 is made self-consistent with spin–orbit coupling, there is still no gap.", "The remaining notes are on the crystal's structure and ground state.", "The crystal's relaxation began in space group Ama2 with 22 atoms in the primitive cell, and ended within 0.03 Å of the higher symmetry of space group P6_3/mmc.", "The ground state's Fermi level lies about 0.6 eV above a gap of about 3.7 eV, with 2 electrons between them for every 22 atoms."]}, "run_times": {"this_property": ["HSE06 single point with band energies (22 atoms, 81 k-points, bands at 7 k-points): 30 s on 16 vCPUs (AMD EPYC).", "HSE06 single point (22 atoms, 81 k-points): 28 s on 16 vCPUs (AMD EPYC).", "r²SCAN+SOC single point with band energies (22 atoms, 144 k-points, with a search for the band edges over many further k-points): 2.6 min on 16 vCPUs (AMD EPYC).", "HSE06+SOC single point with band energies (22 atoms, 81 k-points, bands at 3 k-points): 80 min on 32 vCPUs (Intel Xeon).", "Together these used 43 vCPU-hours."]}}